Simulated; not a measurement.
{"formula": "VIrPtZn", "space_group": "P4mm", "property": "orbital make-up of the electronic states", "method": {"name": "r²SCAN, with Löwdin's projections of the states", "program": "our DFT code", "known_error": "In our tests on 61 crystals, our DFT code and VASP agreed within 0.05 eV on a centre and 1 point on a share nine times in ten, but another choice of orbitals often changes a share by 10 to 60% of itself, and typically moves a centre by 0.1 eV, or by 0.3 for an early metal's d and 0.7 for a metal's p."}, "notes": ["Our DFT code projects the states on free atoms' orbitals, made orthogonal by Löwdin's method, and our own script averages over energy, so counts and shares are approximate.", "A shell's centre is the mean energy of the middle 80% of its filled states, over all its element's atoms, and its marks are the means around their 10% and 90% points. Its count includes its share of the bonds, so a formally empty shell has one too.", "In our tests against measurement (in arXiv:1505.05245 and arXiv:2007.11150), r²SCAN put the d states of Zn and Cd 1.6 to 3.2 eV too high.", "Energies are from the Fermi level, and states are counted down to −12 eV, or −17 for V 3d and Zn 3d. A shell may have gaps between its marks, so its centre is a mean and needn't be a level. Weight in a distant band can pull a mark far out, and the centre too.", "Densities of states are of both spins, and are converged to about 5%, except beside narrow peaks and in dips. Those at the Fermi level are averaged over about 0.1 eV, so beside a steep edge they take in its tail.", "The rest of the states lies in shells that aren't named, such as most elements' outer s, or in no orbital, as between the atoms. Most metals' empty p shells aren't projected on, so their neighbours' counts and shares take in part of that weight.", "These states are calculated without spin–orbit coupling, which would split Ir 5d and Pt 5d.", "The remaining notes are on the crystal's structure and ground state.", "r²SCAN can give a metal moments that are too large, or that the real one lacks, and can choose the wrong order."], "values": {"filled_shells": {"V 3d": {"electrons_per_atom": 3.8, "centre_eV": -2.53, "lower_mark_eV": -5.2, "upper_mark_eV": -0.5}, "Ir 5d": {"electrons_per_atom": 8.1, "centre_eV": -3.37, "lower_mark_eV": -5.8, "upper_mark_eV": -1.3}, "Pt 5d": {"electrons_per_atom": 9.1, "centre_eV": -3.9, "lower_mark_eV": -6.1, "upper_mark_eV": -1.9}, "Zn 3d": {"electrons_per_atom": 10.0, "centre_eV": -7.45, "lower_mark_eV": -7.9, "upper_mark_eV": -6.2}}, "states_at_the_fermi_level_per_eV_per_atom": 0.37, "mean_states_per_eV_per_atom_in_ranges_from_the_fermi_level": {"−1.5 to 0 eV": 0.58, "−0.3 to 0 eV": 0.38, "0 to 0.3 eV": 0.42, "0 to 1.5 eV": 0.76}, "shares_at_the_fermi_level_percent": {"V 3d": 51, "Ir 5d": 17, "Pt 5d": 17, "Zn 3d": 1, "the rest": 14}, "states_at_the_fermi_level_per_eV_per_atom_of_its_element": {"V 3d": 0.74, "Ir 5d": 0.26, "Pt 5d": 0.25, "Zn 3d": 0.009}}, "structure": {"cell": {"a": 2.808, "c": 7.106}, "sites": [["V", "1a", 0, 0, 0], ["Ir", "1b", 0.5, 0.5, 0.2287], ["Pt", "1b", 0.5, 0.5, 0.7385], ["Zn", "1a", 0, 0, 0.4825]], "relaxed_in": "r²SCAN", "starting_structure": "a calculated one from the Alexandria database"}, "ground_state": {"method": "r²SCAN", "program": "our DFT code", "energy_above_hull_meV_per_atom": 47, "magnetic_order": "antiferromagnetic"}, "notes_on_the_results": {"notes": ["Within 1.5 eV of the Fermi level the density of states, per eV and atom and averaged over about 0.1 eV, is highest (0.95) at +0.70 eV. Within 1.5 eV of the Fermi level it is lowest (0.37) at the Fermi level."]}, "run_times": {"this_property": ["Our DFT code, r²SCAN single point with density of states (8 atoms, 507 k-points, 2,645-point k-mesh for the density of states, spin-polarised): 40 s on 16 vCPUs (AMD EPYC)."]}}